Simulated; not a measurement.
{"formula": "Ca2ZnMnO5", "space_group": "Cmc2_1", "property": "electric field gradients and quadrupole couplings", "method": {"name": "r²SCAN+U (U = 1.7 eV on Mn)", "program": "dft", "known_error": "In our tests on 74 crystals, none a known magnet or with a U, 83 quadrupole couplings lay typically 10% from the measured ones, but small ones can be far off, and in four salts with nearly degenerate d orbitals Fe's Mössbauer splittings were mostly 1.6 to 3 times too large."}, "notes": ["The gradients are for atoms at rest. Vzz is the tensor's principal value of largest size. A coupling is the size of eQVzz/h, for the isotope's tabulated quadrupole moment Q (Stone, IAEA, INDC(NDS)-0833, 2021). A site's number counts its element's sites in the structure's order.", "The gradients are those of the magnetic state, whose order, uneven filling of the orbitals or slight distortion can give a site a gradient or an asymmetry that the structure's symmetry forbids. Where it makes a site's atoms differ, the largest is given. An NQR line leaves out the hyperfine field of that order, which would split it.", "The remaining notes are on the crystal's structure and ground state.", "In our tests on oxides, the gap in r²SCAN with a U missed measured ones by 0.5 eV on average, and was about as often too wide as too narrow.", "r²SCAN+U can choose the wrong magnetic order, or give one to a crystal that really has none."], "caution": "Some of these results are doubtful; see the notes after them.", "structure": {"cell": {"a": 3.092, "b": 13.151, "c": 10.286}, "sites": [["Ca", "4a", 0, 0.0853, 0], ["Ca", "4a", 0, 0.1344, 0.3587], ["Zn", "4a", 0, 0.4496, 0.2125], ["Mn", "4a", 0, 0.2263, 0.6311], ["O", "4a", 0, 0.0797, 0.6037], ["O", "4a", 0, 0.2637, 0.0067], ["O", "4a", 0, 0.2905, 0.2472], ["O", "4a", 0, 0.366, 0.6622], ["O", "4a", 0, 0.4978, 0.8813]], "relaxed_in": "r²SCAN+U (U = 1.7 eV on Mn)", "starting_structure": "a calculated one from the Alexandria database"}, "values": {"sites": {"Ca1": {"Vzz_1e21_V_per_m2": -5.42, "asymmetry": 0.6, "isotope": "43Ca", "quadrupole_coupling_size_MHz": 5.34, "highest_NQR_line_MHz": 1.1}, "Ca2": {"Vzz_1e21_V_per_m2": -3.73, "asymmetry": 0.05, "isotope": "43Ca", "quadrupole_coupling_size_MHz": 3.68, "highest_NQR_line_MHz": 0.788}, "Zn": {"Vzz_1e21_V_per_m2": 9.53, "asymmetry": 0.86, "isotope": "67Zn", "quadrupole_coupling_size_MHz": 28.1, "highest_NQR_line_MHz": 7.6}, "Mn": {"Vzz_1e21_V_per_m2": -5.8, "asymmetry": 0.58, "Vzz_axis": "towards a neighbouring O", "isotope": "55Mn", "quadrupole_coupling_size_MHz": 46.3, "highest_NQR_line_MHz": 13.1}, "O1": {"Vzz_1e21_V_per_m2": 4.13, "asymmetry": 0.17, "isotope": "17O", "quadrupole_coupling_size_MHz": 2.56, "highest_NQR_line_MHz": 0.763}, "O2": {"Vzz_1e21_V_per_m2": -8.75, "asymmetry": 0.57, "isotope": "17O", "quadrupole_coupling_size_MHz": 5.42, "highest_NQR_line_MHz": 1.54}, "O3": {"Vzz_1e21_V_per_m2": -7.25, "asymmetry": 0.8, "isotope": "17O", "quadrupole_coupling_size_MHz": 4.49, "highest_NQR_line_MHz": 1.23}, "O4": {"Vzz_1e21_V_per_m2": 8.32, "asymmetry": 0.37, "isotope": "17O", "quadrupole_coupling_size_MHz": 5.15, "highest_NQR_line_MHz": 1.51}, "O5": {"Vzz_1e21_V_per_m2": 5.32, "asymmetry": 0.21, "isotope": "17O", "quadrupole_coupling_size_MHz": 3.3, "highest_NQR_line_MHz": 0.98}}}, "ground_state": {"method": "r²SCAN+U", "program": "dft", "energy_above_hull_meV_per_atom": 85, "magnetic_order": "ferromagnetic", "kind_of_order_is_decided_in_this_method": false}, "notes_on_the_results": {"notes": ["By Löwdin's projections, Mn's d orbitals hold 4.98 electrons, and dxy + dx²−y² − (dxz + dyz)/2 − dz² is −0.07, with z along the axis of Vzz. These counts move charge from anions to cations, so they compare only between sites with like neighbours, and to about 0.03 electron. A positive imbalance makes Vzz more positive, but uneven p orbitals, which aren't counted, often outweigh it.", "Where the asymmetry is near 1, Vzz's sign and axis say little.", "The remaining notes are on the crystal's structure and ground state.", "The magnetic order is undecided, since the lowest states are too close to rank with confidence.", "The gap depends on the order: in r²SCAN+U and on the same k-points, another state, with opposed spins and no net moment, has a gap that is 0.06 eV wider."]}, "run_times": {"this_property": ["r²SCAN+U single point with electric field gradients (18 atoms, 192 k-points, spin-polarised): 36 s on 16 vCPUs (AMD EPYC).", "r²SCAN+U single point (18 atoms, 192 k-points, spin-polarised): 39 s on 16 vCPUs (AMD EPYC).", "Together these used 20 vCPU-minutes."]}}